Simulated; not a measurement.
{"formula": "Li2Fe5(PO4)4", "space_group": "P-1", "property": "relaxed structure and formation energy", "method": {"name": "r²SCAN+U (U = 2.5 eV on Fe)", "program": "dft", "known_error": "On oxides and halides with a U in our tests, it missed measured formation enthalpies by 0.03 eV per atom and volumes by 1% on average. Its competing phases and elements may have used any of our builds. Put on one zero, their energies agreed within 0.13 meV per atom in nine of ten, but about one magnetic run in fifty ended in another state."}, "notes": ["The hull is built from a list of measured and predicted phases of these elements, in the same method. Most of those were relaxed by a learned potential and then loosely by DFT, which in a few left the potential's cell as it was.", "The energies of the metals with a U, and of O₂, F₂ and Cl₂, each have a shift that is fitted to measured formation enthalpies.", "A label such as Fe1 counts that element's sites, in the structure's order.", "The formation energy is relative to bcc Li, Fe's fitted energy, black P (measured enthalpies usually start from red P or else from white P, which lies higher) and O₂'s fitted energy.", "Its gap is called direct or indirect in the zone of the magnetic cell, which is twice as large as the crystal's primitive cell and folds its bands.", "In our tests on oxides, the gap in r²SCAN with a U missed measured ones by 0.5 eV on average, and was about as often too wide as too narrow.", "r²SCAN+U can choose the wrong magnetic order, or give one to a crystal that really has none."], "caution": "Some of these results are doubtful; see the notes after them.", "values": {"formation_energy_eV_per_atom": -2.225, "energy_above_hull_meV_per_atom": 38, "band_gap_eV": 3.13, "gap_is_direct": true, "least_direct_gap_eV": 3.13, "density_g_per_cm3": 3.55, "volume_Å3_per_atom": 11.66, "magnetic_order": "antiferromagnetic", "kind_of_order_is_decided_in_this_method": true, "net_moment_μB_per_formula_unit": 0.0, "dimensions_of_bonding": 3, "is_polar": false, "nearest_neighbours_Å": {"P–O": 1.51, "Fe–O": 1.92, "Li–O": 1.96}, "neighbours": {"Li": "4 O at 1.96 to 2.24 Å [LiO₄, with angles of 83 to 123°]", "Fe1": "6 O (2 at 2.07, 2 at 2.14 and 2 at 2.22 Å) [FeO₆ octahedron, angles 79 to 101°]", "Fe2 and Fe3": "5 O at 1.92 to 2.22 Å [distorted FeO₅ trigonal bipyramid]", "P1 and P2": "4 O at 1.51 to 1.57 Å", "O1 and O7": "1 P at 1.56 Å, 2 Fe at 2.05 to 2.22 Å and 1 Li at 2.17 to 2.24 Å", "O2 and O4": "1 P at 1.53 Å, 1 Li at 1.96 to 2.04 Å and 1 Fe at 2.07 to 2.18 Å", "O3, O6 and O8": "1 P at 1.52 to 1.57 Å and 2 Fe at 1.95 to 2.21 Å", "O5": "1 P at 1.51 Å and 1 Fe at 1.92 Å (P–O–Fe 169°)"}, "shortest_distances_of_other_pairs_Å": {"Li–Fe": 3.04, "Fe–Fe": 3.07, "Li–Li": 3.84}, "lowest_mixture_of_other_formulas": [{"formula": "LiFePO4", "space_group": "Pnma", "share_of_atoms": 0.518, "formation_energy_eV_per_atom": -2.363, "structure_is_from": "the Materials Project"}, {"formula": "Fe3(PO4)2", "space_group": "P2_1/c", "share_of_atoms": 0.481, "formation_energy_eV_per_atom": -2.156, "structure_is_from": "the Materials Project"}], "energy_above_that_mixture_meV_per_atom": 38}, "structure": {"cell": {"a": 5.14, "b": 8.084, "c": 8.451, "alpha": 112.5, "beta": 89.6, "gamma": 103.1}, "sites": [["Li", "2i", 0.4328, 0.9131, 0.7547], ["Fe", "1a", 0, 0, 0], ["Fe", "2i", 0.0952, 0.2414, 0.7889], ["Fe", "2i", 0.3633, 0.6032, 0.345], ["P", "2i", 0.1099, 0.2126, 0.4175], ["P", "2i", 0.3715, 0.6991, 0.9877], ["O", "2i", 0.136, 0.0427, 0.2549], ["O", "2i", 0.1839, 0.7937, 0.5465], ["O", "2i", 0.2271, 0.6696, 0.142], ["O", "2i", 0.232, 0.8099, 0.9187], ["O", "2i", 0.2517, 0.3855, 0.3924], ["O", "2i", 0.2686, 0.2007, 0.5676], ["O", "2i", 0.343, 0.1776, 0.9337], ["O", "2i", 0.3727, 0.5133, 0.8479]], "relaxed_in": "r²SCAN+U (U = 2.5 eV on Fe)", "before_relaxation": {"source": "a calculated one from the Materials Project", "space_group": "P-1", "cell": {"a": 5.33, "b": 8.125, "c": 8.312, "alpha": 111.19, "beta": 91.33, "gamma": 101.45}, "sites": [["Li", "2i", 0.3454, 0.9277, 0.7309], ["Fe", "1a", 0, 0, 0], ["Fe", "2i", 0.0955, 0.2529, 0.7843], ["Fe", "2i", 0.3643, 0.591, 0.3356], ["P", "2i", 0.1327, 0.2117, 0.4274], ["P", "2i", 0.3719, 0.7017, 0.9806], ["O", "2i", 0.0768, 0.0323, 0.2634], ["O", "2i", 0.1283, 0.7592, 0.5013], ["O", "2i", 0.2316, 0.6727, 0.1368], ["O", "2i", 0.2404, 0.8201, 0.9121], ["O", "2i", 0.2802, 0.3662, 0.3805], ["O", "2i", 0.309, 0.1875, 0.5681], ["O", "2i", 0.3448, 0.1932, 0.9445], ["O", "2i", 0.3566, 0.515, 0.8373]]}}, "notes_on_the_results": {"notes": ["DFT reaches this structure both by itself and after a learned potential has taken the relaxation's first steps. No distortion of lower symmetry was looked for, except any that an order of spins or orbitals brings, so the crystal may be unstable against one.", "The crystal's relaxation moved far from the starting structure.", "Through its 4 O, Li shares an edge with 1 Fe, and corners with 4 Fe and 4 P. Through its 6 O, Fe1 shares edges with 2 Li and 2 Fe, and corners with 2 Li and 6 P. Through its 5 O, Fe2 shares edges with 2 Fe, and corners with 2 Li, 1 Fe (Fe–O–Fe 107°) and 5 P. Through its 5 O, Fe3 shares an edge with 1 Fe, and corners with 1 Li, 1 Fe (Fe–O–Fe 107°) and 5 P. Through its 4 O, P1 shares corners with 2 Li and 6 Fe. Through its 4 O, P2 shares corners with 2 Li and 7 Fe.", "No other structure of this formula was found to lie lower.", "Occupations of the d shells' natural orbitals, out of 1 for each spin, with U = 2.5 eV on Fe: Fe1, majority 1.00 × 3, 0.99 × 2 and minority 0.99, 0.11, 0.07, 0.03 × 2; Fe2, majority 1.00 × 3, 0.99 × 2 and minority 0.99, 0.10, 0.08, 0.05, 0.03; Fe3, majority 1.00 × 3, 0.99 × 2 and minority 0.99, 0.09, 0.07, 0.04 × 2.", "The electrons with a U may settle in several states, and this is the lowest that a search found in this cell."]}, "run_times": {"relaxation_and_ground_state": ["The learned potential PET-OMat, first guess at the structure, which DFT may not use (27 atoms): 16 s on 4 vCPUs (AMD EPYC).", "r²SCAN+U single point, 56 runs: from 6 s (27 atoms, 36 k-points, light settings) to 2.3 min (54 atoms, 80 k-points, spin-polarised) on 16 vCPUs, summing to 24 min.", "r²SCAN+U search for the lowest filling of the orbitals, 2 runs (27 atoms, 12 k-points, spin-polarised, light settings): 3.7 to 9.2 min each on 4 vCPUs (Intel Xeon).", "r²SCAN+U search for the lowest filling of the orbitals (54 atoms, 8 k-points, spin-polarised, light settings): 24 s on 16 vCPUs (AMD EPYC).", "r²SCAN+U relaxation, 2 runs (27 atoms, spin-polarised): 32 s (36 k-points, 8 steps) and 57 s (24 k-points, 9 steps) on 16 vCPUs (Intel Xeon).", "r²SCAN+U single point with band energies, 2 runs (54 atoms, 80 k-points, spin-polarised): 64 s (bands at 80 k-points) and 2.3 min (bands at 30 k-points) on 16 vCPUs.", "Together these used 8.7 vCPU-hours."]}}